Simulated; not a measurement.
{"formula": "SrNiZn2", "space_group": "R-3m", "property": "electric field gradients and quadrupole couplings", "method": {"name": "r²SCAN", "program": "our DFT code", "known_error": "In our tests on 74 crystals, 83 quadrupole couplings of various elements lay typically 10% from the measured ones, and within 25% four times in five, though small ones can be far off."}, "notes": ["The gradients are for atoms at rest. Vzz is the tensor's principal value of largest size. A coupling is the size of eQVzz/h, for the isotope's tabulated quadrupole moment Q (Stone, IAEA, INDC(NDS)-0833, 2021).", "The gradient at Ni is less sure than the known error says. In our repeats of gradients over 0.3 × 10²¹ V/m² that passed our other checks, our DFT code's and VASP's sizes differed by over a quarter at 17 of 48 sites of Ni and 12 of 44 of Ir, against 4% of all others."], "caution": "Some of these results are doubtful; see the notes after them.", "structure": {"cell": {"a": 4.202, "c": 16.268}, "sites": [["Sr", "3a", 0, 0, 0], ["Ni", "3b", 0, 0, 0.5], ["Zn", "6c", 0, 0, 0.1924]], "relaxed_in": "r²SCAN", "starting_structure": "a calculated one from the Alexandria database"}, "values": {"sites": {"Sr": {"Vzz_1e21_V_per_m2": -6.15, "asymmetry": 0.0, "isotope": "87Sr", "quadrupole_coupling_size_MHz": 45.4, "highest_NQR_line_MHz": 7.56}, "Ni": {"Vzz_1e21_V_per_m2": 2.01, "asymmetry": 0.0, "isotope": "61Ni", "quadrupole_coupling_size_MHz": 7.86, "highest_NQR_line_MHz": 3.93}, "Zn": {"Vzz_1e21_V_per_m2": 8.26, "asymmetry": 0.0, "Vzz_axis": "along c", "isotope": "67Zn", "quadrupole_coupling_size_MHz": 24.4, "highest_NQR_line_MHz": 7.31}}}, "ground_state": {"method": "r²SCAN", "program": "our DFT code", "energy_above_hull_meV_per_atom": 26, "magnetic_order": "none"}, "notes_on_the_results": {"notes": ["At Sr and Ni, a coarser mesh of k-points may change the gradient by up to a quarter, or by 0.04 × 10²¹ V/m² where it is small.", "The remaining notes are on the crystal's structure and ground state.", "Another structure of this formula, one from OQMD in space group Cmcm, lies 8 meV per atom below the crystal."]}, "run_times": {"this_property": ["Our DFT code, r²SCAN single point with electric field gradients, 2 runs (4 atoms): 12 s (5,324 k-points) and 25 s (12,544 k-points) on 16 vCPUs (Intel Xeon)."]}}